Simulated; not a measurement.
{"formula": "Tl2MgNp3O12", "space_group": "P-1", "property": "electric field gradients and quadrupole couplings", "method": {"name": "r²SCAN+U (U = 1 eV on Np)", "program": "dft", "known_error": "In our tests on 74 crystals, none a known magnet or with a U, 83 quadrupole couplings lay typically 10% from the measured ones, but small ones can be far off, and in four salts with nearly degenerate d orbitals Fe's Mössbauer splittings were mostly 1.6 to 3 times too large."}, "notes": ["The gradients are for atoms at rest. Vzz is the tensor's principal value of largest size. A coupling is the size of eQVzz/h, for the isotope's tabulated quadrupole moment Q (Stone, IAEA, INDC(NDS)-0833, 2021). A site's number counts its element's sites in the structure's order.", "Spin–orbit coupling is left out, which can move the gradients at and beside Tl and Np. In our tests it moved some heavy elements' by next to nothing, and Bi's in Bi₂Se₃ by over half.", "We haven't compared a gradient at Tl with measurement, so the known error doesn't cover it.", "The gradients are those of the magnetic state, whose order, uneven filling of the orbitals or slight distortion can give a site a gradient or an asymmetry that the structure's symmetry forbids. Where it makes a site's atoms differ, the largest is given. An NQR line leaves out the hyperfine field of that order, which would split it.", "The remaining notes are on the crystal's structure and ground state.", "The ground state's moments on neptunium are the spins alone, without the orbital moments that spin–orbit coupling brings. The real moments on neptunium, and their order, may be quite different, or they may vanish.", "With spin–orbit coupling a gap in r²SCAN+U is usually too narrow, so it needn't be nearer the real one than the gap without.", "r²SCAN+U can choose the wrong magnetic order, or give one to a crystal that really has none.", "With a U, an order of the f orbitals can distort a crystal far more than it really does."], "caution": "Some of these results are doubtful; see the notes after them.", "structure": {"cell": {"a": 7.389, "b": 7.401, "c": 7.465, "alpha": 64.67, "beta": 64.7, "gamma": 64.91}, "sites": [["Tl", "2i", 0.4914, 0.6586, 0.7026], ["Mg", "1a", 0, 0, 0], ["Np", "1b", 0, 0, 0.5], ["Np", "1c", 0, 0.5, 0], ["Np", "1d", 0.5, 0, 0], ["O", "2i", 0.0555, 0.0574, 0.6855], ["O", "2i", 0.0692, 0.6849, 0.0497], ["O", "2i", 0.0719, 0.6624, 0.7026], ["O", "2i", 0.2987, 0.9364, 0.344], ["O", "2i", 0.3138, 0.9472, 0.9315], ["O", "2i", 0.3355, 0.3139, 0.9428]], "relaxed_in": "r²SCAN+U (U = 1 eV on Np)", "starting_structure": "a calculated one from the Alexandria database"}, "values": {"sites": {"Tl": {"Vzz_1e21_V_per_m2": -5.36, "asymmetry": 0.88}, "Mg": {"Vzz_1e21_V_per_m2": -0.62, "asymmetry": 0.75, "Vzz_axis": "towards a neighbouring O", "isotope": "25Mg", "quadrupole_coupling_size_MHz": 2.99, "highest_NQR_line_MHz": 0.824}, "Np1": {"Vzz_1e21_V_per_m2": null}, "Np2": {"Vzz_1e21_V_per_m2": null}, "Np3": {"Vzz_1e21_V_per_m2": null}, "O1": {"Vzz_1e21_V_per_m2": 4.67, "asymmetry": 0.46, "isotope": "17O", "quadrupole_coupling_size_MHz": 2.89, "highest_NQR_line_MHz": 0.835}, "O2": {"Vzz_1e21_V_per_m2": 4.66, "asymmetry": 0.44, "isotope": "17O", "quadrupole_coupling_size_MHz": 2.89, "highest_NQR_line_MHz": 0.837}, "O3": {"Vzz_1e21_V_per_m2": 4.33, "asymmetry": 0.77, "isotope": "17O", "quadrupole_coupling_size_MHz": 2.68, "highest_NQR_line_MHz": 0.736}, "O4": {"Vzz_1e21_V_per_m2": 4.39, "asymmetry": 0.85, "isotope": "17O", "quadrupole_coupling_size_MHz": 2.72, "highest_NQR_line_MHz": 0.737}, "O5": {"Vzz_1e21_V_per_m2": 4.03, "asymmetry": 0.67, "isotope": "17O", "quadrupole_coupling_size_MHz": 2.49, "highest_NQR_line_MHz": 0.696}, "O6": {"Vzz_1e21_V_per_m2": -3.46, "asymmetry": 0.87, "isotope": "17O", "quadrupole_coupling_size_MHz": 2.14, "highest_NQR_line_MHz": 0.578}}}, "ground_state": {"method": "r²SCAN+U", "program": "dft", "energy_above_hull_meV_per_atom": 98, "magnetic_order": "ferromagnetic", "kind_of_order_is_decided_in_this_method": false}, "notes_on_the_results": {"notes": ["In 10²¹ V/m², Vzz comes out as +68.2 (asymmetry 0.56) at Np1, +68.0 (asymmetry 0.55) at Np2 and +42.1 (asymmetry 0.92) at Np3. That isn't given as a value, since the f shell may be partly filled, and this calculation can't be relied on for which of its orbitals are filled.", "Where the asymmetry is near 1, Vzz's sign and axis say little.", "The remaining notes are on the crystal's structure and ground state.", "The crystal's relaxation moved far from the starting structure.", "The crystal's relaxation began in space group R-3m with 18 atoms in the primitive cell, and didn't keep that symmetry.", "The magnetic order is undecided, since the lowest states are too close to rank with confidence. The spins lie 7.4 Å or more apart and hardly couple, so they would be paramagnetic at all but the lowest temperatures.", "The gap depends on the order: in r²SCAN+U and on the same k-points, another state, with opposed spins and no net moment, has a gap that is 0.05 eV wider.", "The electrons with a U may settle in several states, and this is the lowest that a search found in this cell."]}, "run_times": {"this_property": ["r²SCAN+U single point with electric field gradients (18 atoms, 144 k-points, spin-polarised): 78 s on 16 vCPUs (AMD EPYC)."]}}